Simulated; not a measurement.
{"formula": "Ce2TeS2", "space_group": "P-3m1", "property": "electric field gradients and quadrupole couplings", "method": {"name": "r²SCAN+rVV10", "program": "dft", "known_error": "In our tests on 74 crystals, none a known magnet or with a U, 83 quadrupole couplings lay typically 10% from the measured ones, but small ones can be far off, and in four salts with nearly degenerate d orbitals Fe's Mössbauer splittings were mostly 1.6 to 3 times too large."}, "notes": ["The gradients are for atoms at rest. Vzz is the tensor's principal value of largest size. A coupling is the size of eQVzz/h, for the isotope's tabulated quadrupole moment Q (Stone, IAEA, INDC(NDS)-0833, 2021).", "Spin–orbit coupling is left out, which can move the gradients at and beside Ce and Te. In our tests it moved some heavy elements' by next to nothing, and Bi's in Bi₂Se₃ by over half.", "The gradients are those of the magnetic state, whose order, uneven filling of the orbitals or slight distortion can give a site a gradient or an asymmetry that the structure's symmetry forbids. Where it makes a site's atoms differ, the largest is given. An NQR line leaves out the hyperfine field of that order, which would split it.", "The remaining notes are on the crystal's structure and ground state.", "r²SCAN leaves the 4f electron of trivalent Ce at the Fermi level, which can make an insulator a metal. A partly filled 4f shell has several states in r²SCAN, and a calculation can end in one that is up to 0.1 eV per atom above the lowest.", "Beside the open 4f shell of trivalent Ce, Eu or Yb, the gap in r²SCAN+rVV10 usually opens at the 4f levels, and was 4 to 8 times too narrow in our tests on five oxides.", "r²SCAN+rVV10 can choose the wrong magnetic order, or give one to a crystal that really has none."], "caution": "The crystal's structure or ground state is in some doubt; see the notes after the results.", "structure": {"cell": {"a": 4.665, "c": 7.737}, "sites": [["Ce", "2d", "1/3", "2/3", 0.2661], ["Te", "1a", 0, 0, 0], ["S", "2d", "1/3", "2/3", 0.6368]], "relaxed_in": "r²SCAN+rVV10", "starting_structure": "a calculated one, made by putting other elements into a structure from the Materials Project or the Crystallography Open Database and relaxing it with the learned potential PET-OMat"}, "values": {"sites": {"Ce": {"Vzz_1e21_V_per_m2": null}, "Te": {"Vzz_1e21_V_per_m2": 0.15, "asymmetry": 0.0}, "S": {"Vzz_1e21_V_per_m2": -0.8, "asymmetry": 0.0, "Vzz_axis": "along c (towards a neighbouring Ce)", "isotope": "33S", "quadrupole_coupling_size_MHz": 1.35, "highest_NQR_line_MHz": 0.675}}}, "ground_state": {"method": "r²SCAN+rVV10", "program": "dft", "energy_above_hull_meV_per_atom": 0, "magnetic_order": "antiferromagnetic", "kind_of_order_is_decided_in_this_method": false}, "notes_on_the_results": {"notes": ["In 10²¹ V/m², Vzz comes out as +4.4 (asymmetry 0.00) at Ce. That isn't given as a value, since the f shell may be partly filled, and this calculation can't be relied on for which of its orbitals are filled.", "By Löwdin's projections, S's p orbital along the axis of Vzz holds 1.58 electrons, and the two across it 1.56 each on average. These counts move charge from anions to cations, so they compare only between sites with like neighbours, and to about 0.03 electron. In our tests an imbalance of under 0.2 electron followed the gradient poorly.", "The remaining notes are on the crystal's structure and ground state.", "The magnetic order is undecided, since the states that were compared may fill their orbitals differently."]}, "run_times": {"this_property": ["r²SCAN+rVV10 single point with electric field gradients (10 atoms, 192 k-points, spin-polarised): 41 s on 16 vCPUs (Intel Xeon).", "r²SCAN+rVV10 single point (10 atoms, 192 k-points, spin-polarised): 41 s on 16 vCPUs (Intel Xeon).", "Together these used 22 vCPU-minutes."]}}